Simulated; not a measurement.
{"property": "capture of carriers at a defect's level", "host": "Hf₀.₅Zr₀.₅O₂ in hafnia's polar orthorhombic form, with Hf and Zr in alternate (001) planes", "formula": "HfZrO4", "space_group": "Pc", "defect": "Mg on a site of Hf next to Y on a site of Hf", "symbol": "Mg_Hf–Y_Hf", "level": "(0/-1)", "series": ["Capture at the levels of Mg_Hf–Y_Hf in Hf₀.₅Zr₀.₅O₂ in hafnia's polar orthorhombic form, with Hf and Zr in alternate (001) planes", "Capture at the (0/-1) level of Mg_Hf in Hf₀.₅Zr₀.₅O₂ in hafnia's polar orthorhombic form, with Hf and Zr in alternate (001) planes, alone and with a neighbouring defect", "Capture at the (0/-1) level of Y_Hf in Hf₀.₅Zr₀.₅O₂ in hafnia's polar orthorhombic form, with Hf and Zr in alternate (001) planes, alone and with a neighbouring defect"], "method": "Every value is calculated by DFT, and not measured, in our plane-wave PAW DFT code. Each is under its method's name: the screened hybrid HSE06; DD-r²SCAN, which is r²SCAN with a share of 1/ε∞ = 0.205 of unscreened exact exchange; the middle-range hybrid HISS; or plain r²SCAN, whose gap is too narrow. The cell has 144 sites, on r²SCAN's lattice, with one mean-value k-point and smooth cutoffs centred on 510 eV (HSE06 and HISS) and 540 eV (DD-r²SCAN and r²SCAN). Each charge's start came from a search of many sites, shapes and spins in r²SCAN and HSE06, on an earlier build. HSE06 relaxed those starts. To find two states that a downhill path joins, one charge's structure is then given the other charge and relaxed. Each method relaxed both states at those spins, and followed each along the line through the minima, with closed shells kept unpolarised. Lower electronic states were searched for at both minima's structures, and not at the other points. The points take a looser SCF tolerance than the default, which moved a test's energy by under 0.2 meV. Where the carrier leaves its orbital on the defect, the difference of the two curves is extended as a straight line. Levels have Kumagai and Oba's correction (Phys. Rev. B 89, 195205), and count from that method's own band edges. The ions beyond the cell are added, as a second vibration that a point charge displaces, to the relaxation energies, Huang–Rhys factors, light, barriers and cross-sections. Cross-sections follow Alkauskas, Yan and Van de Walle (Phys. Rev. B 90, 075202), on each method's anharmonic curves. All take HSE06's electron–phonon coupling with the bands within 26 meV of the edge, uncorrected for the cell's charge, and a point charge's Sommerfeld factor at HSE06's harmonic mean mass. That analysis is by our own code. There is no spin–orbit coupling, dispersion term, vibrational entropy or narrowing of the gap by vibrations.", "lab_check": {"result": "This kind missed most of the marks that were set before it was compared with measurements. Only its levels passed. The figures are HSE06's, mostly for Si, Ge and GaN, and no gate oxide or silicon nitride was checked.", "levels": "Passed in HSE06 and DD-r²SCAN, and missed in the other two. 55 of 57 were found, and missed by 0.13 eV on average (10% of the gap), and by up to 0.67. DD-r²SCAN's missed by 0.13, HISS's by 0.18 and r²SCAN's by 0.28. Differences within a host missed by 0.14 eV, which is 90% of their mean size, though those over 0.2 eV had the right sign in 93% of pairs. The only three in oxides (Ga₂O₃ and ZnO) were all about 0.4 eV too shallow (34 to 71% of their depth). HSE06's gaps of GaN and AlN are 8% too narrow, and the other hybrids' 5 to 16% too wide. Oxides' gaps may be further off.", "relaxation_energies": "Missed. 20 were too large by 0.17 eV on average (53% of the measured mean), as an offset and not a factor, and the other hybrids' were larger still. In GaN about 0.07 eV of that comes from how the measured ones are defined. Changes within a host were good to 28%, and those over 0.1 eV had the right sign in 96% of pairs. Ten phonon energies were 37% too low, largely as they leave out the ions beyond the cell.", "light": "Missed. All 16 energies were too low, by 0.45 eV on average (17%; DD-r²SCAN's missed by 12% and HISS's by 11%) and by up to 1.3 in ZnO, though changes over 0.2 eV within a host all had the right sign. Ten widths in GaN were within 11% on average, but their order was unreliable.", "cross_sections": "Missed badly. 30 of 44 got a value. The 16 that release under three times their relaxation energy were off by a median factor of 10, and by up to 10⁵. The other 14 were off by a median factor of about 6,000, and by up to 10¹⁰ or more, nearly all too low, as were all 7 at attractive centres.", "barriers": "Missed. The cross-sections' own had a value for only 11, which missed by 0.02 eV on average, or as much as their size. Of the 16 classical barriers on the curves, 8 were under 0.1 eV, and the rest were 0.12 to 2.3 eV. So a high barrier or a small cross-section here doesn't show that the real capture is slow."}, "known_error": "A random sample, of 69 levels of 25 defects, was repeated in HSE06 in a cell about twice as large, at one k-point. In gaps over 2 eV the levels moved by 0.3% of the gap on average, the relaxation energies by 1.5% of their mean and the barriers by 5% of theirs. In narrower gaps those were 1.3%, 7% and 27%, the last mostly in a few cases. Cross-sections typically moved under twofold, but at worst by over 10⁵ (in Ge). By the later, fuller set of those repeats, about one in nine distances between the minima, and one in seven Huang–Rhys factors, moved by 10% or more. Searching 26 crossings in all coordinates changed their barriers by about 20% of their mean, and lowered 5 by over 0.1 eV. In a small cell, VASP's HSE06 repeated 172 sums of the two relaxation energies to 0.3% of their mean in the wider gaps, and to 0.5% in the narrower. In one more it ended in another electronic state, and was 55% higher. A barrier that rests on an extended curve is rough. Searching 61 defects again, with three times the random moves, found a lower state at 7 of their 183 stable charges (4%).", "definitions": "Q is the mass-weighted distance along the straight line from the higher charge's minimum (x = 0) to the lower's (x = 1). A charge's relaxation energy is its energy at the other's structure above its own minimum. Its phonon energy is from the cell's curvature along Q about that minimum, and its Huang–Rhys factor counts the phonons in its relaxation. A barrier on the curves is the least classical energy at which the two states meet, with the carrier at its band's edge. Tunnelling or a crossing off the line can make a real activation energy far lower, and a repulsive centre's field adds to it. Marcus's is (released − λ)²/4λ, for the mean relaxation energy λ, where the two are within twofold. A capture is inverted if it releases more than the final charge's relaxation energy. Light's energies are vertical ones, between the level and that band's edge. They're given where they lie in the gap and both charges keep the carrier on the defect, and don't show that it glows. A width is at half height, for a Gaussian. It takes one vibration along the line for all those in the cell, and so is narrower than they would give wherever soft and stiff ones both take part. A cross-section is for direct capture by many phonons alone, into one final structure, and is the coefficient over √(3kT/m), with the density-of-states mass. It leaves out capture through excited or hydrogen-like states, other vibrations, Auger capture and light, so a real one can be far larger. The carrier is taken to be in its band, though many oxides trap holes by themselves. A host's atom between the sites, with an empty site beside it, has sometimes just swung aside by about 1 Å, with its bonds whole. A small v is a vacancy.", "notes_with_values_in_HSE06_unless_they_name_another_method": ["In this host HSE06 traps a hole with no defect, about 0.35 eV from its band's edge. So a defect binds one only by as much as its level is deeper than that.", "Some of these results are doubtful; see the notes after them."], "band_gap_eV": {"HSE06": 5.62, "DD-r²SCAN": 6.33, "HISS": 6.49, "r²SCAN": 4.47}, "level_above_valence_band_eV": {"HSE06": 0.92, "DD-r²SCAN": 1.28, "HISS": 1.37, "r²SCAN": 0.25}, "distance_between_the_minima_u½Å": {"HSE06": 4.59, "DD-r²SCAN": 4.52, "HISS": 4.44, "r²SCAN": 4.39}, "longest_move_of_an_atom_Å": {"HSE06": 0.67, "DD-r²SCAN": 0.64, "HISS": 0.6, "r²SCAN": 0.65}, "part_of_each_relaxation_energy_from_ions_beyond_the_cell_eV": 0.29, "states": [{"charge": 0, "net_spin_μB": 1, "structure_in_HSE06": "One Y lies on a 7-fold site of Hf, with 7 O at 2.14 to 3.00 Å. One Mg lies 0.44 Å from a 7-fold site of Hf, with 6 O at 1.98 to 2.32 Å. Those two atoms are 4.08 Å apart. Of the host's other atoms, these have drawn together: O–O from 2.72 to 1.47 Å and O–Hf from 3.44 to 2.63 Å.", "relaxation_is_a_rough_one_from_an_extended_curve_in": "HSE06 and r²SCAN", "relaxation_energy_eV": {"HSE06": 1.24, "DD-r²SCAN": 1.26, "HISS": 1.43, "r²SCAN": 1.06}, "phonon_energy_meV": {"HSE06": 27, "DD-r²SCAN": 28, "HISS": 29, "r²SCAN": 24}, "Huang_Rhys_factor": {"HSE06": 39.0, "DD-r²SCAN": 38.0, "HISS": 43.0, "r²SCAN": 35.0}}, {"charge": -1, "net_spin_μB": 0, "structure_in_HSE06": "One Y lies on a 7-fold site of Hf, with 7 O at 2.14 to 3.05 Å. One Mg lies 0.31 Å from a 7-fold site of Hf, with 7 O at 1.98 to 2.41 Å. Those two atoms are 4.02 Å apart. Of the host's other atoms, these have drawn together: O–O from 2.72 to 1.46 Å.", "relaxation_energy_eV": {"HSE06": 1.86, "DD-r²SCAN": 1.87, "HISS": 1.94, "r²SCAN": 1.61}, "phonon_energy_meV": {"HSE06": 28, "DD-r²SCAN": 29, "HISS": 30, "r²SCAN": 27}, "Huang_Rhys_factor": {"HSE06": 60.0, "DD-r²SCAN": 59.0, "HISS": 59.0, "r²SCAN": 53.0}}], "electron_capture": {"reaction": "Mg_Hf–Y_Hf(0) + e⁻ → Mg_Hf–Y_Hf(-1)", "centre": "neutral", "energy_released_eV": {"HSE06": 4.7, "DD-r²SCAN": 5.05, "HISS": 5.12, "r²SCAN": 4.22}, "Marcus's_barrier_eV": {"HSE06": 1.6, "DD-r²SCAN": 1.95, "HISS": 1.75, "r²SCAN": 1.56}, "emitted_light_eV": {"HSE06": 2.84, "DD-r²SCAN": 3.19, "HISS": 3.18, "r²SCAN": 2.61}, "its_width_at_0_K_eV": {"HSE06": 0.59, "DD-r²SCAN": 0.59, "HISS": 0.6, "r²SCAN": 0.56}, "absorbed_light_that_frees_the_carrier_eV": {"DD-r²SCAN": 6.31}, "direct_multiphonon_cross_section_at_300_K_cm²": {"HSE06": "under 1e-24", "DD-r²SCAN": "under 1e-24", "HISS": "under 1e-24", "r²SCAN": "under 1e-24"}, "in_HSE06": {"coupling_eV_per_u½Å": 0.013, "coupling_taken_at": "Mg_Hf–Y_Hf(0)", "Sommerfeld_factor_at_300_K": 1.0}}, "hole_capture": {"reaction": "Mg_Hf–Y_Hf(-1) + h⁺ → Mg_Hf–Y_Hf(0)", "centre": "attractive", "energy_released_eV": {"HSE06": 0.92, "DD-r²SCAN": 1.28, "HISS": 1.37, "r²SCAN": 0.25}, "barrier_rests_on_an_extended_curve_in": "HSE06, DD-r²SCAN, HISS and r²SCAN", "barrier_on_the_curves_eV": {"HSE06": 0.04, "DD-r²SCAN": 0.01, "HISS": 0.03}, "Marcus's_barrier_eV": {"HSE06": 0.06, "DD-r²SCAN": 0.01, "HISS": 0.01, "r²SCAN": 0.22}, "absorbed_light_that_frees_the_carrier_eV": {"HSE06": 2.78, "DD-r²SCAN": 3.14, "HISS": 3.31, "r²SCAN": 1.86}, "doubts_on_the_cross_section": "A value over 1.7e-14 cm² passes what s-wave scattering allows at 300 K, so it only shows that the capture is very fast.", "direct_multiphonon_cross_section_at_300_K_cm²": {"HSE06": 2.3e-13, "DD-r²SCAN": 4e-13, "HISS": 2e-13, "r²SCAN": 5e-16}, "its_range_among_the_hybrids_in_decades": 0.3, "in_HSE06": {"coupling_eV_per_u½Å": 0.034, "coupling_taken_at": "Mg_Hf–Y_Hf(0)", "Sommerfeld_factor_at_300_K": 9.0, "coefficient_at_300_K_cm³_per_s": 1.7e-06, "cross_section_cm²": {"150 K": 3.8e-13, "450 K": 1.8e-13}, "its_activation_energy_near_300_K_eV": -0.02}}, "agreement_between_methods": {"the_level_lies": {"in the gap's lower half": "HSE06, DD-r²SCAN, HISS and r²SCAN"}, "the_lower_barrier_on_the_curves_is": {"the hole's": "HSE06, DD-r²SCAN, HISS and r²SCAN"}, "the_electron's_capture_is": {"inverted": "HSE06, DD-r²SCAN, HISS and r²SCAN"}, "the_hole's_capture_is": {"not inverted": "HSE06, HISS and r²SCAN", "inverted": "DD-r²SCAN"}, "range_of_λ_among_the_hybrids_as_percent_of_its_mean": 8}, "atoms_in_HSE06": {"orbital_that_takes_the_carrier": "By Löwdin's projections at x = 0.5 and one k-point, which can make like atoms differ, it has 47% on O13 (mostly p) and 31% on O16 (mostly p), and 7% on the half of the atoms that is furthest from the defect.", "bonds_and_near_distances_that_change_most_Å_from_0_to_-1": ["O13–Mg1 3.039 → 2.204", "O13–Hf1 2.631 → 3.345", "O13–O16 2.17 → 2.74", "O5–Mg1 2.107 → 2.408", "O14–Zr1 2.130 → 2.287", "O3–Mg1 2.017 → 2.151", "O13–Zr1 2.101 → 1.986"], "columns": "atom | place at x = 0, in Å from the defect's middle | move to x = 1, in Å | moments at x = 0 and 1, in μB | Bader charges likewise", "nearest_atoms": ["Y1 | -1.32 1.55 0.07 | -0.01 0.01 -0.01 | 0.00 0.00 | 2.27 2.26", "Mg1 | 1.32 -1.55 -0.07 | 0.11 0.19 0.26 | 0.00 0.00 | 1.76 1.77", "O1 | -0.02 -2.16 1.25 | -0.01 0.00 0.02 | 0.00 0.00 | -1.43 -1.43", "O2 | 1.40 0.32 -0.75 | 0.01 0.02 -0.09 | 0.00 0.00 | -0.78 -0.77", "O3 | 2.52 -2.56 -1.35 | -0.01 0.06 0.05 | 0.00 0.00 | -1.44 -1.43", "O4 | 2.65 -2.43 1.25 | 0.02 -0.12 0.06 | 0.01 0.00 | -1.42 -1.42", "O5 | -0.23 -2.21 -1.34 | -0.02 0.00 0.01 | 0.00 0.00 | -1.41 -1.38", "O6 | -2.06 -0.26 -0.78 | -0.01 0.01 0.00 | 0.00 0.00 | -1.39 -1.40", "O7 | -2.70 2.64 1.31 | 0.01 0.00 0.01 | 0.00 0.00 | -1.38 -1.38", "O8 | -0.07 2.83 -1.29 | -0.01 0.01 -0.01 | 0.00 0.00 | -1.42 -1.42", "O9 | -0.54 0.51 1.91 | -0.11 0.03 0.03 | 0.03 0.00 | -1.36 -1.37", "O10 | 2.84 0.05 -0.75 | 0.01 0.04 -0.08 | 0.00 0.00 | -0.81 -0.81", "O11 | 0.01 3.00 1.31 | 0.04 -0.04 -0.01 | 0.00 0.00 | -1.39 -1.40", "O12 | -2.87 2.63 -1.31 | -0.01 0.01 0.01 | 0.00 0.00 | -1.39 -1.39", "O13 | 1.92 -0.23 2.59 | 0.03 0.09 -0.66 | 0.58 0.00 | -0.97 -1.37", "Zr1 | 1.01 1.66 2.64 | 0.07 -0.13 -0.09 | 0.01 0.00 | 2.73 2.72", "O14 | -0.20 2.95 3.83 | 0.01 -0.01 -0.01 | 0.00 0.00 | -1.38 -1.39", "O15 | 4.50 0.54 1.74 | 0.05 0.04 0.01 | 0.00 0.00 | -1.38 -1.38", "O16 | 3.18 -0.12 4.36 | -0.02 -0.01 0.04 | 0.33 0.00 | -1.17 -1.38", "Hf1 | 1.42 -1.11 5.02 | 0.01 -0.01 0.07 | 0.00 0.00 | 2.79 2.77"]}, "curves_in_HSE06": {"columns": "x | Q in u½Å | the cell's energy in eV above its own minimum, of Mg_Hf–Y_Hf(0) | of Mg_Hf–Y_Hf(-1). Brackets mark a point that the curve leaves out, as one charge's electrons are changing their state there or before it, and a dash one that wasn't obtained.", "points": ["-0.95 | -4.36 | 2.662 | (7.160)", "-0.75 | -3.43 | 1.453 | 5.434", "-0.53 | -2.42 | 0.641 | 3.952", "-0.29 | -1.34 | 0.176 | 2.720", "0.00 | 0.00 | 0.000 | 1.578", "0.17 | 0.76 | 0.047 | 1.086", "0.33 | 1.53 | 0.175 | 0.695", "0.50 | 2.29 | 0.358 | 0.397", "0.67 | 3.06 | 0.565 | 0.183", "0.83 | 3.82 | 0.749 | 0.049", "1.00 | 4.59 | (0.870) | 0.000", "1.29 | 5.91 | (1.067) | 0.197", "1.48 | 6.81 | – | 0.668", "1.66 | 7.59 | – | 1.467", "1.81 | 8.31 | – | 2.669"]}, "host_crystal": {"primitive_cell_Å": ["0.0000 5.0511 0.0000", "-0.0077 0.0000 5.0781", "5.2654 0.0000 -0.0080"], "supercell_matrix": [[-2, 1, -1], [1, -2, -1], [-1, -2, 1]], "nearest_image_Å": 12.5, "means_over_directions_in_r²SCAN": {"optical_permittivity": 4.88, "static_permittivity": 23.6, "mean_longitudinal_optical_phonon_meV": 83}, "masses_of_one_band_and_valley_in_HSE06": {"electron": {"density_of_states": 1.8, "harmonic_mean": 1.8}, "hole": {"density_of_states": 2.5, "harmonic_mean": 1.7}}}, "notes_on_the_results": {"notes_with_values_in_HSE06_unless_they_name_another_method": ["The search for starts, in HSE06 or r²SCAN, met a state well under its own lowest Mg_Hf–Y_Hf(0), at this charge or another, in which the host had rearranged further or another defect had formed. That state wasn't taken as a start.", "In HSE06, DD-r²SCAN and r²SCAN an atom moves by over 0.6 Å, so one straight vibration describes the change only roughly.", "In DD-r²SCAN and HISS the carrier changes its orbital on the defect between the minima. The curves keep to one orbital, so barriers beyond that change are less sure."]}, "run_times": ["HSE06 relaxation and search for lower electronic states in our DFT code, 3 runs (144 atoms): 29 to 38 s each on one H100.", "HSE06 in our DFT code: both charges' relaxations, the points of both curves, and the searches for lower electronic states (144 atoms): 249 s on one H100.", "HSE06 relaxation of the perfect supercell, and band edges in the primitive cell, in our DFT code (144 atoms): 24 s on one H200.", "HSE06 electron–phonon couplings with the band edges in our DFT code (144 atoms): 141 s on one H100.", "DD-r²SCAN in our DFT code: both charges' relaxations, the points of both curves, and the searches for lower electronic states (144 atoms): 382 s on one H100.", "DD-r²SCAN relaxation of the perfect supercell, and band edges in the primitive cell, in our DFT code (144 atoms): 24 s on one H200.", "HISS in our DFT code: both charges' relaxations, the points of both curves, and the searches for lower electronic states (144 atoms): 332 s on one H100.", "HISS relaxation of the perfect supercell, and band edges in the primitive cell, in our DFT code (144 atoms): 34 s on one H200.", "r²SCAN in our DFT code: both charges' relaxations, the points of both curves, and the searches for lower electronic states (144 atoms): 997 s on 32 vCPUs (Intel Xeon 6975P-C).", "r²SCAN relaxation of the perfect supercell, and band edges in the primitive cell, in our DFT code (144 atoms): 17 s on 32 vCPUs (AMD EPYC)."]}